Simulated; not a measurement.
{"formula": "La2PdInO6", "space_group": "P2_1/c", "property": "pair of antisites", "of": {"defect": "In and Pd on each other's sites", "charge": 0}, "method": {"name": "r²SCAN supercell, relaxed in a fixed cell", "program": "dft", "known_error": "It wasn't checked against measurement; in our tests larger cells changed it by up to 0.52 eV, and may change it by more where the two atoms aren't neighbours or leave their sites."}, "notes": ["Two nearby atoms of unlike elements, from among In, La and Pd, were exchanged in an antiferromagnetic supercell of 80 atoms that repeats every 11.3 Å, and all atoms were relaxed in the fixed cell.", "Only the neutral defect was calculated, though in a crystal with a gap a charged one may cost less.", "The remaining notes are on the crystal's structure and ground state.", "r²SCAN can choose the wrong magnetic order, or give one to a crystal that really has none."], "caution": "Some of these results are doubtful; see the notes after them.", "values": {"energy_to_exchange_two_nearby_atoms_eV": -0.59}, "structure": {"cell": {"a": 5.65, "b": 6.06, "c": 9.756, "beta": 125.12}, "sites": [["La", "4e", 0.2324, 0.0683, 0.7511], ["Pd", "2a", 0, 0, 0], ["In", "2d", 0.5, 0, 0.5], ["O", "4e", 0.1397, 0.1851, 0.4418], ["O", "4e", 0.2497, 0.6895, 0.4495], ["O", "4e", 0.35, 0.0374, 0.2411]], "relaxed_in": "r²SCAN", "starting_structure": "a calculated one from the Alexandria database"}, "ground_state": {"method": "r²SCAN", "program": "dft", "energy_above_hull_meV_per_atom": 61, "magnetic_order": "antiferromagnetic"}, "notes_on_the_results": {"notes": ["The cheapest pair is In–Pd (3.99 Å), whose exchange takes −0.59 eV. Since that is below zero, the crystal is lower with some atoms exchanged than in this order.", "The mean distance to the atoms that were nearest to each site goes from 2.16 to 2.14 Å with Pd on In's site (6 O, which end at 2.05 to 2.31 Å) and from 2.13 to 2.16 Å with In on Pd's site (6 O).", "The exchanged atoms' moments: Pd +0.5 μB, against −0.5 on its own site. Each is counted in a sphere whose size follows the atom's shortest bond, so part of a change can come from that. It has a net moment of 2.00 μB. The crystal's gap in r²SCAN is 0.67 eV, and the swap leaves 1.0 empty states in it, about 0.5 eV above the valence band.", "A learned potential (PET-OMat) gave DFT its first guesses, and found no other low minimum by pushing the atoms around this pair, leaving aside any in which it goes back. Also relaxed: In–Pd (4.14 Å), at the same energy; another In–Pd (3.99 Å), at the same energy; another In–Pd (4.14 Å), 0.09 eV higher. Further pairs were relaxed only with that potential, which puts La–Pd (3.30 Å), another La–Pd (3.30 Å), La–Pd (3.38 Å) and 9 more higher, though it can misrank them.", "The remaining notes are on the crystal's structure and ground state.", "Without a U, the gap in r²SCAN of a compound with moments on an open d shell can be several times too narrow."]}, "run_times": {"this_property": ["The learned potential PET-OMat, relaxations of a supercell with an antisite pair (80 atoms, 16 defect positions): 69 s on 16 vCPUs (AMD EPYC).", "r²SCAN relaxation in a fixed cell, 7 runs (80 atoms, 12 k-points, spin-polarised): from 89 s (6 steps) to 3.2 min (5 steps) on 16 vCPUs, summing to 16 min.", "r²SCAN single point, 12 runs (spin-polarised): from 14 s (40 atoms, 24 k-points) to 5.0 min (80 atoms, 48 k-points) on 16 vCPUs, summing to 27 min.", "Together these used 12 vCPU-hours.", "Its runs, timed or not, include those on the perfect crystal."]}}